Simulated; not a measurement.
{"formula": "AuRh2S4", "space_group": "Fd-3m", "property": "band gap", "method": {"name": "HSE06, without phonons or spin–orbit coupling", "program": "dft", "known_error": "In our tests HSE06 closed several narrow gaps, of up to 0.3 eV, and an optical one of 0.75 eV. A zero can also be false where the real crystal has a lower symmetry."}, "notes": ["The calculation keeps the crystal's symmetry, so it could miss a gap that needs orbitals or charges to order, or atoms to pair."], "structure": {"origin_choice": 2, "cell": {"a": 10.034}, "sites": [["Au", "8a", 0.125, 0.125, 0.125], ["Rh", "16d", 0.5, 0.5, 0.5], ["S", "32e", 0.2646, 0.2646, 0.2646]], "relaxed_in": "r²SCAN", "starting_structure": "a guess, made by putting other elements into another crystal's structure, and relaxing or resizing it with learned potentials"}, "values": {"band_gap_eV": 0.0, "band_gap_with_spin_orbit_eV": null}, "ground_state": {"method": "r²SCAN", "program": "dft", "energy_above_hull_meV_per_atom": 70, "band_gap_eV": 0.0, "band_gap_with_spin_orbit_eV": 0.0, "magnetic_order": "none"}, "notes_on_the_results": {"notes": ["HSE06 with spin–orbit coupling wasn't run, since so plain a metal would have no gap with it either."]}, "run_times": {"this_property": ["HSE06 single point, 2 runs (14 atoms, 4×4×4 k-mesh): 20 to 22 s each on 16 vCPUs (AMD EPYC)."]}}